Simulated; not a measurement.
{"formula": "MgTiO3", "space_group": "Pnma", "property": "refractive index and optical absorption", "method": {"name": "r²SCAN by independent particles, moved to HSE06's gap, without excitons, local fields, phonons or spin–orbit coupling", "program": "dft", "known_error": "In our tests on 54 crystals with direct gaps over 1.2 eV, it missed the refractive index measured below the gap by 3% on average, while Abbe numbers were about a quarter too high, and absorption near the edge was often only half the measured."}, "notes": ["The onsets share the error of HSE06's gap. In our tests on 25 oxides of early transition metals to which it gave 2 to 4 eV, HSE06 missed the measured gap, mostly an edge of absorption, by 0.4 eV on average, and was usually too wide.", "The remaining notes are on the crystal's structure and ground state.", "The gap in r²SCAN is typically 20 to 30% too narrow, by our tests."], "caution": "The crystal's structure or ground state is in some doubt; see the notes after the results.", "values": {"refractive_index_at_long_wavelengths": 2.22, "electronic_permittivity": 4.94, "refractive_index_at_589_nm": 2.31, "refractive_index_at_589_nm_by_polarisation": {"along a": 2.33, "along b": 2.29, "along c": 2.3}, "birefringence_at_long_wavelengths": 0.033, "birefringence_at_589_nm": 0.042, "abbe_number": 19, "onset_of_direct_absorption_at_1_per_μm_eV": 4.09, "onset_above_band_gap_eV": 0.1, "onset_of_direct_absorption_at_10_per_μm_eV": 4.3, "direct_absorption_at_589_nm_per_μm": 0, "efficiency_of_an_ideal_solar_cell_0.5_μm_thick_by_direct_absorption_percent": 0.0}, "measured": ["Measured on MgTiO3 (geikielite (hexagonal), R-3): refractive index 2.19 (mean index).", "Measured on MgTiO3 (geikielite, R-3): refractive index 2.31 (at 589 nm, in the basal plane).", "Measured on MgTiO3 (geikielite, R-3): refractive index 1.95 (single crystal, along c, natural mineral).", "Measured on MgTiO3 (geikielite, R-3): refractive index 2.31 (single crystal, in the basal plane, natural mineral).", "Measured on MgTiO3 (geikielite, R-3): refractive index 1.95 (at 589 nm, along c)."], "structure": {"cell": {"a": 5.272, "b": 7.402, "c": 5.039}, "sites": [["Mg", "4c", 0.0586, 0.25, 0.4874], ["Ti", "4a", 0, 0, 0], ["O", "4c", 0.4437, 0.25, 0.6256], ["O", "8d", 0.1887, 0.5663, 0.6837]], "relaxed_in": "r²SCAN", "starting_structure": "a calculated one from the Alexandria database"}, "ground_state": {"method": "r²SCAN", "program": "dft", "energy_above_hull_meV_per_atom": 81, "magnetic_order": "none"}, "notes_on_the_results": {"notes": ["Every transition is moved up by 1.12 eV, which makes the least direct gap 3.99 eV, as in HSE06. That is also its band gap.", "The transition across r²SCAN's least direct gap, at Γ, is weak: its Kane energy 2|p|²/m is 0.56 eV, as a mean over polarisations (1.7 along a, 0.00 along b and 0.00 along c). The first transition at that point whose mean Kane energy is 1 eV or more lies 0.35 eV higher.", "Some polarisation reaches 1 per μm at 4.02 eV, and at 4.28 eV all of them do, a spread of 0.25 eV. By axis, it is first reached at 4.02 eV along a, 4.28 eV along b and 4.11 eV along c.", "Up to 11 eV, the mean ε₂, smoothed by 0.1 eV, has peaks of 8.6 at 5.5 eV and 4.8 at 8.6 eV.", "The remaining notes are on the crystal's structure and ground state.", "The crystal lies 81 meV per atom above another structure of this formula, a measured one (COD 9003758) in space group R-3."]}, "run_times": {"this_property": ["HSE06 single point with band energies (20 atoms, 75 k-points, bands at 10 k-points): 23 s on 16 vCPUs (AMD EPYC).", "r²SCAN single point with independent-particle optics (20 atoms, 90 k-points, 45-point k-mesh for the optics, 149 bands, k·p interpolation between the k-points): 87 s on 4 vCPUs (AMD EPYC).", "r²SCAN single point with independent-particle optics (20 atoms, 90 k-points, 1 k-point for the optics, 49 empty bands): 17 s on 4 vCPUs (AMD EPYC).", "Together these used 13 vCPU-minutes."]}}